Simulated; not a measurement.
{"formula": "RaPb4S5", "space_group": "Immm", "property": "refractive index and optical absorption", "method": {"name": "r²SCAN+rVV10 by independent particles, moved to HSE06's gap, without excitons, local fields, phonons or spin–orbit coupling", "program": "dft", "known_error": "In our tests on 54 crystals with direct gaps over 1.2 eV, it missed the refractive index measured below the gap by 3% on average, while Abbe numbers were about a quarter too high, and absorption near the edge was often only half the measured."}, "notes": ["If p, d or f levels of Pb form a band edge, spin–orbit coupling mixes them, which can brighten a weak or forbidden transition, though not one that parity forbids, and can shrink the spread between polarisations.", "The onsets share the error of HSE06's gap. In our tests on 56 compounds of Tl, Pb or Bi, HSE06 without spin–orbit coupling missed the measured gap by 0.5 eV on average, and was usually too wide.", "Coordinates of k are in the reciprocal axes of the conventional cell.", "The remaining notes are on the crystal's structure and ground state.", "Nearly all the compounds of Ra from which the hull is built are copies of like elements' compounds, so a missing competing phase is likelier than usual.", "Without spin–orbit coupling, the gap in r²SCAN+rVV10 of a compound of Pb, Bi or Po can be far wider than the real one, as it is in PbTe and Bi₂Te₃.", "With spin–orbit coupling a gap in r²SCAN+rVV10 is usually too narrow, so it needn't be nearer the real one than the gap without."], "caution": "Some of these results are doubtful; see the notes after them.", "structure": {"cell": {"a": 4.271, "b": 6.098, "c": 21.562}, "sites": [["Ra", "2a", 0, 0, 0], ["Pb", "4i", 0, 0, 0.2032], ["Pb", "4i", 0, 0, 0.3966], ["S", "2d", 0.5, 0, 0.5], ["S", "4j", 0.5, 0, 0.1106], ["S", "4j", 0.5, 0, 0.3033]], "relaxed_in": "r²SCAN+rVV10", "starting_structure": "a guess, made by putting other elements into another crystal's structure, with its cell estimated from like compounds, by learned potentials and a fit to DFT's volumes"}, "values": {"refractive_index_at_long_wavelengths": 3.19, "electronic_permittivity": 10.2, "refractive_index_at_589_nm": 3.87, "refractive_index_at_589_nm_by_polarisation": {"along a": 3.89, "along b": 3.99, "along c": 3.72}, "birefringence_at_long_wavelengths": 0.102, "birefringence_at_589_nm": 0.267, "abbe_number": null, "onset_of_direct_absorption_at_1_per_μm_eV": 1.75, "onset_above_band_gap_eV": 0.16, "onset_of_direct_absorption_at_10_per_μm_eV": 2.37, "direct_absorption_at_589_nm_per_μm": 5.4, "efficiency_of_an_ideal_solar_cell_0.5_μm_thick_by_direct_absorption_percent": 25.3}, "ground_state": {"method": "r²SCAN+rVV10", "program": "dft", "energy_above_hull_meV_per_atom": 23, "magnetic_order": "none"}, "notes_on_the_results": {"notes": ["Every transition is moved up by 0.28 eV, which makes the least direct gap 1.67 eV, as in HSE06. The band gap in HSE06 is 1.58 eV, and without phonons nothing is absorbed between the two.", "The transition across r²SCAN+rVV10's least direct gap, at a point near k = (0, 0.49, 0), is weak: its Kane energy 2|p|²/m is 0.84 eV, as a mean over polarisations (0.00 along a, 0.00 along b and 2.5 along c). The first transition at that point whose mean Kane energy is 1 eV or more lies 0.22 eV higher.", "Some polarisation reaches 1 per μm at 1.70 eV, and at 1.92 eV all of them do, a spread of 0.22 eV. By axis, it is first reached at 1.92 eV along a, 1.76 eV along b and 1.70 eV along c.", "Up to 9 eV, the mean ε₂, smoothed by 0.1 eV, has peaks of 23 at 3.6 eV and 4.0 at 7.6 eV.", "Light of 589 nm lies above the direct gap, so the index there is the real part of a complex one, which we haven't tested and which can change fast with the wavelength. The mean index rises by 0.4539 from 656 to 486 nm, for an Abbe number of 6.3, which doesn't count, since the crystal absorbs at or near those wavelengths.", "Sunlight (AM1.5G) offers 26.1 mA/cm² above the band gap of 1.58 eV, of which a film 500 nm thick on a mirror, with no reflection at its front, absorbs 21.4 by direct transitions. With only the radiative loss of a perfect absorber with that gap, a film's efficiency would be 25.3%.", "Spin–orbit coupling, which is left out, narrows the least direct gap by 0.64 eV, and may move the onsets by as much. The absorption at 589 nm could then be much stronger. A solar cell's efficiency could be far from this one."]}, "run_times": {"this_property": ["HSE06 single point with band energies (10 atoms, 64 k-points, bands at 5 k-points): 24 s on 32 vCPUs (Intel Xeon).", "r²SCAN+rVV10 single point with independent-particle optics, 2 runs (10 atoms, 64 k-points): 58 s (1 k-point for the optics, 21 empty bands) and 5.1 min (56 empty bands, k·p interpolation between the k-points) on 4 vCPUs (Intel Xeon).", "Together these used 37 vCPU-minutes."]}}